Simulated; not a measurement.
{"formula": "NiReF6", "space_group": "R-3", "property": "refractive index and optical absorption", "method": {"name": "r²SCAN+U by independent particles, moved to HSE06's gap, without excitons, local fields, phonons or spin–orbit coupling", "program": "dft", "known_error": "We have no test on magnets, and in our tests on 54 other crystals with direct gaps over 1.2 eV, it missed the refractive index measured below the gap by 3% on average."}, "notes": ["In a magnet one shift for all transitions is crude, and those within an ion's own shell, which colour many such crystals, are missing. If p, d or f levels of Re form a band edge, spin–orbit coupling mixes them, which can brighten a weak or forbidden transition, though not one that parity forbids.", "Spin–orbit coupling, which is left out, may change the gap and this spectrum.", "The onsets share the error of HSE06's gap. In our tests on 44 magnetic insulators of 3d metals, HSE06 missed the measured gap, mostly an edge of absorption, by 0.7 eV on average, and was usually too wide.", "Coordinates of k are in the reciprocal axes of the conventional cell.", "The remaining notes are on the crystal's structure and ground state.", "With spin–orbit coupling a gap in r²SCAN+U is usually too narrow, so it needn't be nearer the real one than the gap without.", "The magnetic orders were compared without spin–orbit coupling, which is strong on Re, and can change which is lowest.", "r²SCAN+U can choose the wrong magnetic order, or give one to a crystal that really has none."], "caution": "The crystal's structure or ground state is in some doubt; see the notes after the results.", "structure": {"cell": {"a": 5.013, "c": 13.819}, "sites": [["Ni", "3a", 0, 0, 0], ["Re", "3b", 0, 0, 0.5], ["F", "18f", 0.0044, 0.3611, 0.2491]], "relaxed_in": "r²SCAN+U (U = 2.4 eV on Ni)", "starting_structure": "a calculated one, made by putting other elements into a structure from the Materials Project or the Crystallography Open Database and relaxing it with the learned potential PET-OMat"}, "values": {"refractive_index_at_long_wavelengths": 1.63, "electronic_permittivity": 2.65, "refractive_index_at_589_nm": 1.65, "refractive_index_at_589_nm_by_polarisation": {"across c": 1.64, "along c": 1.66}, "birefringence_at_long_wavelengths": 0.015, "birefringence_at_589_nm": 0.017, "abbe_number": 40, "onset_of_direct_absorption_at_1_per_μm_eV": 4.49, "onset_above_band_gap_eV": 0.49, "onset_of_direct_absorption_at_10_per_μm_eV": 4.6, "direct_absorption_at_589_nm_per_μm": 0, "efficiency_of_an_ideal_solar_cell_0.5_μm_thick_by_direct_absorption_percent": 0.0}, "ground_state": {"method": "r²SCAN+U", "program": "dft", "energy_above_hull_meV_per_atom": 0, "magnetic_order": "ferrimagnetic"}, "notes_on_the_results": {"notes": ["Every transition is moved up by 1.48 eV, which makes the least direct gap 4.35 eV, as in HSE06. The band gap in HSE06 is 4.00 eV, and without a phonon or the flip of a spin nothing is absorbed between the two.", "The transition across r²SCAN+U's least direct gap, at the zone-boundary point k = (0, 0.5, 1), is forbidden or nearly so: its Kane energy 2|p|²/m is under 0.01 eV. No transition at that point up to 3.0 eV higher has a mean Kane energy of 1 eV.", "The polarisations' onsets lie close together: their spread, from where one reaches 1 per μm to where all do, is 0.05 eV.", "Up to 11 eV, the mean ε₂, smoothed by 0.1 eV, has 5 peaks, of which the lowest in energy and the most prominent are 1.9 at 4.7 eV, 1.4 at 7.0 eV, 3.0 at 8.5 eV and 3.1 at 10.4 eV.", "The remaining notes are on the crystal's structure and ground state.", "The crystal has moments on Re, which has no U, and in our tests on such compounds the gap in r²SCAN+U was typically a third of HSE06's."]}, "run_times": {"this_property": ["HSE06 single point (8 atoms, 4×4×4 k-mesh, spin-polarised): 11 s on 16 vCPUs (AMD EPYC).", "r²SCAN+U single point with independent-particle optics (8 atoms, 432 k-points, 71 bands, k·p interpolation between the k-points, spin-polarised): 2.2 min on 4 vCPUs (Intel Xeon).", "r²SCAN+U single point with independent-particle optics (8 atoms, 432 k-points, 1 k-point for the optics, 23 empty bands, spin-polarised): 1.9 min on 4 vCPUs (Intel Xeon).", "Together these used 19 vCPU-minutes."]}}